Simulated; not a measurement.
{"layers_of": "Cp", "formula": "C5H5", "series": "Only the coverage changes.", "abbreviations": {"Cp": "cyclopentadienyl, C5H5"}, "face": "Mo(110)", "about": "Part of a network of reactions for the thermal atomic layer deposition of Mo on itself. The slab was cut from the crystal at rev-vdW-DF2's lattice (a = 3.149 Å), and is 6.7 Å thick, with its lowest 50% of atoms held. In rev-vdW-DF2's tests of this slab with Cl, CO and an adatom, a finer k-mesh than the energies' moved an energy of adsorption by up to 0.03 eV (1.5%), a wider cell (where the site was the same) by 0.02 eV (0.8%), and more held layers by 0.02 eV (0.9%), where the percentages are of those energies' mean size. ", "method": "Plane-wave PAW DFT in our DFT code. rev-vdW-DF2 made the structures and vibrations, from starts that learned potentials proposed, and r²SCAN+rVV10, optB88-vdW and RPBE are single points on those structures. optB88-vdW is close kin to rev-vdW-DF2, so their agreement shows little. RPBE has no dispersion, so it binds large fragments too weakly, to the slab and to each other. A star marks what is adsorbed. Energies are electronic, with no zero-point energy unless they say so. PET-MAD ran with D3 dispersion. The slab is Mo64, with its lowest 32 atoms held, in a cell of 1.12 nm² by 25 Å, with a dipole correction. Its k-mesh is 2×2 shifted for structures and 3×3 for energies, which are extrapolated from a Gaussian smearing of 0.2 eV. Each energy had a search for lower electronic states. rev-vdW-DF2's also tested for a magnet, and the other methods have spin only where it found one. Each layer is the lowest that was found with every copy whole and touching the slab, and with no atom of the slab over about 1.8 Å from its site. It has to repeat with the cell, so an order that doesn't fit is missed. Copies may not come within bonding distance, of about 1.25 single bonds, except by metal, Si or B atoms, or as bare P. Nothing here tests a layer against breaking up, or against a compound of the film. The cell holds only a few copies, and some counts can't pack evenly in it. So where the binding jumps, and by how much, depends on the cell as well as on the ligand. ", "known_errors": ["Against 9 binding energies of H, O and small molecules on Ru, Rh and Ir, derived from measurements, the mean absolute error was 0.33 eV (29% of the mean size) in rev-vdW-DF2, 0.49 (43%) in r²SCAN+rVV10, 0.33 (29%) in optB88-vdW and 0.29 (25%) in RPBE. In rev-vdW-DF2, all of them were too strong. RPBE's error is mostly that of NH₃ and two alkanes, which it binds too weakly or not at all. In rev-vdW-DF2, 7 differences between them of over 0.2 eV (0.61 on average) were 25% off, and 100% had the right sign. So rev-vdW-DF2 missed our pass mark (0.2 eV and 25%, with differences under 50% off and 85% right in sign). Trends between faces are barely tested. No measured case had a halogen, a precursor or a large ligand, or was on Mo or a compound.", "Against the 7 densest layers seen in vacuum on Ru and Rh, the mean absolute error was 0.10 of a layer (17% of the mean size) in rev-vdW-DF2, 0.14 (23%) in r²SCAN+rVV10, 0.10 (17%) in optB88-vdW and 0.08 (14%) in RPBE. Ours end where one more molecule binds by under 30 kT, partly at assumed temperatures, and Cl's and Br's were 56% and 31% too dense in rev-vdW-DF2, though slow sticking may limit the measured ones. Against 2 measured falls of binding with coverage on Ru, the mean absolute error was 0.18 eV (41% of the mean size) in rev-vdW-DF2, 0.15 (34%) in r²SCAN+rVV10, 0.18 (40%) in optB88-vdW and 0.07 (16%) in RPBE. So rev-vdW-DF2 met our pass mark (20% in the layers, and 0.2 eV and 50% in the falls). No measured case was of a large ligand, or on Mo or a compound.", "For 42 random fragments and faces, a search twice as long from another seed differed by 0.010 eV a copy on average over 216 counts (4% of their mean change with coverage), and 0.24 at worst, where no atom of the slab had moved by over 0.8 Å. Where one had, it was 0.037 eV a copy on average over 69 counts (11% of their mean change with coverage), and 0.23 at worst.", "In 54 random cases with no spin in the narrower cells, VASP's r²SCAN+rVV10 gave the changes in a copy's mean energy with coverage within 0.011 eV of this program's on average (2.4% of their mean size), and 0.05 eV at worst."], "search": "At each count the learned potential PET-MAD began 48 to 96 relaxations, of ordered and random arrangements and of changes to the lowest. Another learned potential also ranked the lowest, with short anneals. DFT relaxed up to 5 of each count, and a lower one may exist.", "reaction": "5 CH4(g) → (Cp)* + 7.5 H2(g)", "how_to_read": "A further copy's energy is the mean for those added since the row before. Structures have z from the clean slab's highest atom, and leave out H. Distances between copies leave out H.", "clean_face_in_rev-vdW-DF2": {"sides_Å": [[10.91, 0.0], [-3.64, 10.28]], "repeats_of_its_smallest_cell": 16, "work_function_eV": 4.84, "highest_atoms_Å": "Mo 0.00 0.00 -2.14; Mo -0.91 2.57 -2.14; Mo -1.82 5.14 -2.14; Mo -2.73 7.71 -2.14; Mo 2.73 0.00 -2.14; Mo 1.82 2.57 -2.14; Mo 0.91 5.14 -2.14; Mo 0.00 7.71 -2.14; Mo 5.45 0.00 -2.14; Mo 4.54 2.57 -2.14; Mo 3.64 5.14 -2.14; Mo 2.73 7.71 -2.14; Mo 8.18 0.00 -2.14; Mo 7.27 2.57 -2.14; Mo 6.36 5.14 -2.14; Mo 5.45 7.71 -2.14; Mo 0.91 1.28 0.00; Mo 0.00 3.86 0.00; Mo -0.91 6.43 0.00; Mo -1.82 9.00 0.00; Mo 3.64 1.29 0.00; Mo 2.73 3.86 0.00; Mo 1.82 6.43 0.00; Mo 0.91 9.00 0.00; Mo 6.36 1.29 0.00; Mo 5.45 3.86 0.00; Mo 4.54 6.43 0.00; Mo 3.64 9.00 0.00; Mo 9.09 1.29 0.00; Mo 8.18 3.86 0.00; Mo 7.27 6.43 0.00; Mo 6.36 9.00 0.00"}, "layers": [{"copies": 1, "per_nm²": 0.9, "each_further_copy_eV": {"rev-vdW-DF2": 3.5, "r²SCAN+rVV10": 4.03, "optB88-vdW": 3.63, "RPBE": 5.33, "range": "1.83 eV, 44% of their mean size (0.53 eV without RPBE)", "signs": "agree"}, "in_rev-vdW-DF2": {"copies_by_their_bonds": {"C to 1 Mo; C to 2 Mo (×4)": 1}, "bonds_to_the_slab_Å": {"C–Mo": "2.24 to 2.54"}, "mean_bader_charge_e": -0.94, "work_function_eV": 4.19, "largest_move_of_a_slab_atom_Å": 0.11, "structure_Å": "C 3.09 6.39 2.15; C 4.52 6.40 2.34; C 5.00 5.05 2.15; C 3.85 4.13 2.04; C 2.61 4.99 2.04"}}, {"copies": 2, "per_nm²": 1.8, "each_further_copy_eV": {"rev-vdW-DF2": 3.51, "r²SCAN+rVV10": 4.03, "optB88-vdW": 3.63, "RPBE": 5.39, "range": "1.88 eV, 45% of their mean size (0.52 eV without RPBE)", "signs": "agree"}, "mean_of_all_copies_eV": {"rev-vdW-DF2": 3.51, "r²SCAN+rVV10": 4.03, "optB88-vdW": 3.63, "RPBE": 5.36}, "in_rev-vdW-DF2": {"copies_by_their_bonds": {"C to 1 Mo; C to 2 Mo (×4)": 2}, "bonds_to_the_slab_Å": {"C–Mo": "2.23 to 2.53"}, "to_the_nearest_other_copy_Å": "4.11", "mean_bader_charge_e": -1.03, "work_function_eV": 3.74, "largest_move_of_a_slab_atom_Å": 0.13, "structure_Å": "C 3.10 6.41 2.14; C 4.54 6.42 2.32; C 5.01 5.07 2.14; C 3.85 4.14 2.05; C 2.62 5.01 2.05; C 1.38 -0.08 2.14; C 0.90 1.28 2.32; C -0.54 1.27 2.14; C -1.02 -0.13 2.05; C 0.22 -1.00 2.05"}}, {"copies": 3, "per_nm²": 2.7, "each_further_copy_eV": {"rev-vdW-DF2": 3.74, "r²SCAN+rVV10": 4.28, "optB88-vdW": 3.87, "RPBE": 5.82, "range": "2.08 eV, 47% of their mean size (0.54 eV without RPBE)", "signs": "agree"}, "mean_of_all_copies_eV": {"rev-vdW-DF2": 3.58, "r²SCAN+rVV10": 4.11, "optB88-vdW": 3.71, "RPBE": 5.51}, "in_rev-vdW-DF2": {"copies_by_their_bonds": {"C to 1 Mo; C to 2 Mo (×4)": 3}, "bonds_to_the_slab_Å": {"C–Mo": "2.16 to 2.59"}, "to_the_nearest_other_copy_Å": "3.33 to 3.47", "mean_bader_charge_e": -1.16, "work_function_eV": 3.52, "largest_move_of_a_slab_atom_Å": 0.33, "structure_Å": "C 4.15 -0.01 2.13; C 3.67 1.34 2.32; C 2.24 1.33 2.13; C 1.75 -0.07 2.03; C 2.99 -0.94 2.03; C -1.84 6.09 2.07; C -0.40 5.62 2.05; C -0.35 4.17 2.31; C -1.72 3.68 2.08; C -2.68 4.86 2.09; C 5.47 6.81 2.09; C 4.05 7.31 2.08; C 4.04 8.77 2.31; C 5.43 9.21 2.05; C 6.35 8.01 2.07"}}, {"copies": 4, "per_nm²": 3.6, "each_further_copy_eV": {"rev-vdW-DF2": 3.86, "r²SCAN+rVV10": 4.25, "optB88-vdW": 3.96, "RPBE": 6.43, "range": "2.57 eV, 56% of their mean size (0.39 eV without RPBE)", "signs": "agree"}, "mean_of_all_copies_eV": {"rev-vdW-DF2": 3.65, "r²SCAN+rVV10": 4.15, "optB88-vdW": 3.77, "RPBE": 5.74}, "in_rev-vdW-DF2": {"copies_by_their_bonds": {"C to 1 Mo (×2); C to 2 Mo (×2); C to 3 Mo": 4}, "bonds_to_the_slab_Å": {"C–Mo": "2.16 to 2.66"}, "to_the_nearest_other_copy_Å": "3.28", "mean_bader_charge_e": -1.05, "work_function_eV": 3.58, "largest_move_of_a_slab_atom_Å": 0.12, "structure_Å": "C 3.81 3.13 2.00; C 5.18 3.61 2.25; C 6.00 2.40 2.17; C 5.12 1.22 2.16; C 3.73 1.67 2.22; C -3.54 6.81 2.22; C -2.15 6.36 2.16; C -1.27 7.54 2.17; C -2.09 8.75 2.25; C -3.46 8.27 2.00; C 3.30 8.78 2.22; C 4.19 7.62 2.16; C 3.37 6.40 2.17; C 1.96 6.77 2.25; C 1.95 8.22 2.00; C -0.33 3.64 2.22; C 0.55 2.48 2.16; C -0.26 1.26 2.17; C -1.67 1.62 2.25; C -1.68 3.08 2.00"}}, {"copies": 5, "per_nm²": 4.5, "each_further_copy_eV": {"rev-vdW-DF2": 8.53, "r²SCAN+rVV10": 9.43, "optB88-vdW": 8.36, "RPBE": 10.2, "range": "1.84 eV, 20% of their mean size (1.07 eV without RPBE)", "signs": "agree"}, "mean_of_all_copies_eV": {"rev-vdW-DF2": 4.63, "r²SCAN+rVV10": 5.2, "optB88-vdW": 4.69, "RPBE": 6.63}, "in_rev-vdW-DF2": {"copies_by_their_bonds": {"C to 1 Mo (×2); C to 2 Mo (×3)": 2, "C to 1 Mo (×2); C to 2 Mo; C to 3 Mo (×2)": 1, "C to 1 Mo (×2); H to 1 Mo (×2)": 1, "C to 1 Mo; H to 1 Mo": 1}, "bonds_to_the_slab_Å": {"C–Mo": "2.12 to 2.70", "H–Mo": "2.00 to 2.08"}, "to_the_nearest_other_copy_Å": "3.03 to 3.10", "mean_bader_charge_e": -0.85, "work_function_eV": 4.01, "largest_move_of_a_slab_atom_Å": 0.22, "structure_Å": "C -2.33 3.65 2.28; C -2.42 2.19 2.10; C -1.07 1.61 2.05; C -0.11 2.74 2.02; C -0.93 4.00 2.05; C 0.71 7.19 2.01; C 1.90 6.35 2.13; C 3.03 7.25 1.86; C 2.53 8.67 2.00; C 1.08 8.60 2.25; C 3.16 2.82 2.14; C 4.24 3.82 2.03; C 5.51 3.07 2.07; C 5.15 1.63 2.10; C 3.73 1.50 2.33; C 6.05 8.31 2.30; C 5.37 8.52 3.51; C 5.20 7.26 4.15; C 5.78 6.27 3.36; C 6.29 6.86 2.15; C -2.78 9.78 4.61; C -2.61 8.36 4.69; C -2.09 7.91 3.50; C -1.93 9.04 2.59; C -2.35 10.19 3.37"}}], "denser_layers": "The search stopped once further copies bound over 3.5 eV more weakly than a lone one on PET-MAD. Beyond 4 in the cell further copies bind over 3.5 eV more weakly than a lone one in rev-vdW-DF2, so those rows are forced packings. A real layer may saturate well before that.", "lower_structures": ["In rev-vdW-DF2, with 5 in the cell, a start in which a copy rose out of contact with the slab ended 1.49 eV a cell lower, so that layer is at best metastable."], "whether_the_methods_agree_on_further_copies": {"margin_eV": 0.05, "on_each_member's_sign": {"agree": 5, "disagree": 0}, "on_each_pair's_order": {"agree": 8, "disagree": 0, "too_close_to_tell": 2}}, "run_times": ["a search for a fragment's layers with the learned potential PET-MAD (114 atoms): 1,166 s on 16 vCPUs (AMD EPYC).", "anneals by molecular dynamics, and relaxations with a learned potential, and not DFT, 5 runs (74 to 114 atoms): 118 to 132 s each on one shared H100.", "relaxations with a learned potential, and not DFT, 5 runs (74 to 114 atoms): 1 to 3 s each on one shared H100.", "rev-vdW-DF2 relaxation of a slab in our DFT code, 23 runs (64 to 114 atoms): 29 to 730 s each on 16 vCPUs (AMD EPYC, Intel Xeon).", "rev-vdW-DF2 single point on a slab in our DFT code, with a search for lower electronic states, 7 runs (64 to 114 atoms): 20 to 459 s each on 16 vCPUs (AMD EPYC).", "r²SCAN+rVV10 single point on a slab in our DFT code, with a search for lower electronic states, 6 runs (64 to 114 atoms): 161 to 240 s each on 16 vCPUs (AMD EPYC).", "optB88-vdW single point on a slab in our DFT code, with a search for lower electronic states, 6 runs (64 to 114 atoms): 41 to 106 s each on 16 vCPUs (AMD EPYC, Intel Xeon).", "RPBE single point on a slab in our DFT code, with a search for lower electronic states, 6 runs (64 to 114 atoms): 45 to 78 s each on 16 vCPUs (AMD EPYC, Intel Xeon)."]}